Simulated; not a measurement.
{"formula": "CaRhAs2", "space_group": "Cmcm", "property": "relaxed structure and formation energy", "method": {"name": "r²SCAN", "program": "dft", "known_error": "On compounds other than oxides and halides in our tests, it missed measured formation enthalpies by 0.06 eV per atom and volumes by 1.6% on average. Its competing phases and elements may have used any of our builds. Put on one zero, their energies agreed within 0.13 meV per atom in nine of ten, but about one magnetic run in fifty ended in another state."}, "notes": ["A learned potential took the relaxation's first steps, and DFT finished it. No distortion of lower symmetry was looked for, except any that an order of spins or orbitals brings, so the crystal may be unstable against one.", "The hull is built from a list of measured and predicted phases of these elements, in the same method. Most of those were relaxed by a learned potential and then loosely by DFT, which in a few left the potential's cell as it was.", "In our tests the cohesive energies of 22 transition metals missed by 0.4 eV per atom on average, and a compound carries its elements' errors in proportion.", "The states at the Fermi level are averaged over about 0.1 eV.", "A label such as As1 counts that element's sites, in the structure's order.", "The formation energy is relative to fcc Ca, fcc Rh and black As (not its usual form)."], "structure": {"cell": {"a": 4.199, "b": 16.488, "c": 4.625}, "sites": [["Ca", "4c", 0, 0.1051, 0.25], ["Rh", "4c", 0, 0.3173, 0.25], ["As", "4c", 0, 0.4633, 0.25], ["As", "4c", 0, 0.7394, 0.25]], "relaxed_in": "r²SCAN", "before_relaxation": {"source": "a calculated one from the Alexandria database", "space_group": "Cmcm", "cell": {"a": 4.236, "b": 16.735, "c": 4.627}, "sites": [["Ca", "4c", 0, 0.1061, 0.25], ["Rh", "4c", 0, 0.3178, 0.25], ["As", "4c", 0, 0.4624, 0.25], ["As", "4c", 0, 0.7394, 0.25]]}}, "values": {"formation_energy_eV_per_atom": -0.846, "energy_above_hull_meV_per_atom": 92, "cohesive_energy_eV_per_atom": 4.16, "band_gap_eV": 0.0, "states_at_fermi_level_per_eV_per_atom": 0.35, "unenhanced_sommerfeld_coefficient_mJ_per_K2_per_mol_of_atoms": 0.82, "density_g_per_cm3": 6.07, "volume_Å3_per_atom": 20.02, "magnetic_order": "none", "dimensions_of_bonding": 3, "is_polar": false, "nearest_neighbours_Å": {"Rh–As": 2.41, "Ca–As": 3.05}, "neighbours": {"Ca": "10 As at 3.05 to 3.45 Å and 4 Rh at 3.38 Å", "Rh": "5 As (1 at 2.41, 2 at 2.46 and 2 at 2.49 Å)", "As1": "1 Rh at 2.41 Å, 2 As at 2.61 Å and 6 Ca (2 at 3.14 and 4 at 3.32 Å)", "As2": "4 Rh (2 at 2.46 and 2 at 2.49 Å) and 4 Ca (2 at 3.05 and 2 at 3.45 Å)"}, "shortest_distances_of_other_pairs_Å": {"Rh–Rh": 3.83}, "lowest_mixture_of_other_formulas": [{"formula": "CaAs", "space_group": "P-62m", "share_of_atoms": 0.419, "formation_energy_eV_per_atom": -1.288, "structure_is_from": "the Materials Project"}, {"formula": "RhAs2", "space_group": "P2_1/c", "share_of_atoms": 0.29, "formation_energy_eV_per_atom": -0.568, "structure_is_from": "the Materials Project"}, {"formula": "Ca5Rh19As12", "space_group": "P-62m", "share_of_atoms": 0.29, "formation_energy_eV_per_atom": -0.804, "structure_is_by_analogy": true}], "energy_above_that_mixture_meV_per_atom": 92}, "notes_on_the_results": {"notes": ["Through its 10 As, Ca shares faces with 6 Ca and 5 Rh, edges with 8 Ca, and corners with 4 Ca and 6 Rh. Through its 5 As, Rh shares faces with 5 Ca, edges with 4 Rh, and corners with 6 Ca and 4 Rh (Rh–As–Rh 117 to 136°).", "Another structure of this formula, one from Alexandria in space group Pnma, lies 40 meV per atom below the crystal. That structure has a formation energy of −0.886 eV per atom and 20.3 Å³ per atom, and is listed with 16 atoms in its primitive cell. On its own mesh of k-points, that structure's gap is zero in r²SCAN.", "No lower state came from starting with parallel or opposed spins."]}, "run_times": {"relaxation_and_ground_state": ["The learned potential PET-MAD, first guess at the structure, which DFT may not use (8 atoms): 13 s on 4 vCPUs (AMD EPYC).", "r²SCAN single point, 8 runs (8 atoms): from 11 s (240 k-points, light settings) to 32 s (540 k-points) on 4 vCPUs (Intel Xeon), summing to 2.7 min.", "r²SCAN single point, 4 runs (16 atoms, spin-polarised, light settings): from 14 s (108 k-points) to 24 s (144 k-points) on 16 vCPUs (Intel Xeon), summing to 78 s.", "r²SCAN relaxation, 2 runs (8 atoms): 26 s (216 k-points, 7 steps) and 29 s (540 k-points, 6 steps) on 16 vCPUs (Intel Xeon).", "r²SCAN single point with band energies (8 atoms, 280 k-points, bands at 239 k-points): 9 s on 16 vCPUs (Intel Xeon).", "Together these used 50 vCPU-minutes."]}}